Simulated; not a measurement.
{"material": "PtSTe on TiNBr", "family": "stacked monolayers of unlike semiconductors", "design": {"first": "TiNBr", "second": "PtSTe"}, "what": "The band offsets of one monolayer on another. The barrier for an electron is the second sheet's conduction edge less the first's, and for a hole the first's valence edge less the second's. Where a sheet's two faces are of different elements, the one named last faces the other sheet. A polar sheet's free structure may be given either way up. No sheet's stability was tested. Structures are Cartesian, in Å.", "method": "Each free sheet is relaxed in r²SCAN+rVV10 within its structure type, after a rough relaxation in PBEsol. Its band edges against the vacuum are HSE06's, with r²SCAN's shift by spin–orbit coupling. A slightly strained common cell, relaxed in r²SCAN+rVV10, adds the dipole that joining makes. It stands for a twisted or incommensurate stack, on which the spacing and binding depend. The sheets' mixing of states and screening of each other are left out, as are excitons, and an alloy is one ordered cell. All is in VASP, without spin polarisation.", "check_against_measurements": {"summary": "No barrier for electrons was scored against a measurement in this family. Five between dichalcogenides of Mo, W or Pt were missed by 0.07 eV on average (Baranowski 2017, Li 2021, Catanzaro 2023, Zhao 2024, Zhang 2025). The one that was found for another sheet, from MoS₂ into BN, is converted from two measurements for holes that disagree (Xing 2020, Huberich 2026), and the calculation is 1.3 eV under their mean. The barrier for holes failed its check, mostly through doubtful measurements that it missed by up to 2.8 eV, as from WSe₂ into SnS₂ (Zribi 2019). It was 0.4 to 0.5 eV too small into BN from three dichalcogenides (Ulstrup 2019, Sushko 2020, Magorrian 2022), and 0.4 too large from MoSe₂ into PbI₂ (Xiao 2020). From WS₂ into GaS it is 0.97 eV, against 0.58 for stoichiometric GaS and 0.92 for a sulphur-poor film (Lu 2021). The least change below is a guess from those misses. No binding energy was checked.", "properties": {"barrier for electrons": {"bar": "unchecked", "least_change_taken_as_resolved": "0.6 eV"}}, "failed": {"barrier for holes": "an error in a change of 1.12 eV, against a bar of 0.35 and 1.07 for predicting no change, mostly through three doubtful measurements among nine"}}, "caution": "Some of these results are doubtful; see the notes after them.", "first": {"name": "TiNBr", "formula": "TiNBr", "structure_type": "rectangular, like FeOCl", "edges_against_the_facing_vacuum_eV": {"r2SCAN": {"valence": -6.545, "conduction": -5.611}, "HSE06": {"valence": -6.939, "conduction": -5.342}, "HSE06_with_spin_orbit_shift": {"valence": -6.931, "conduction": -5.334}}, "edges_in_this_cell's_zone": ["Γ", "Γ"], "gap_eV": 1.597, "least_direct_gap_eV": 1.597, "vacuum_rise_from_far_to_facing_side_eV": -0.0, "before_relaxing": {"symbols": ["Ti", "Ti", "N", "Br", "N", "Br"], "cell": [[3.349, 0.0, 0.0], [0.0, 3.927, 0.0], [0.0, 0.0, 19.49912]], "positions": [[0.0, 0.0, 10.41612], [1.6745, 1.9635, 9.083], [0.0, 1.9635, 10.16616], [1.6745, 0.0, 12.49912], [1.6745, 0.0, 9.33296], [0.0, 1.9635, 7.0]]}, "relaxed": {"symbols": ["Ti", "Ti", "N", "Br", "N", "Br"], "cell": [[3.354744, 0.0, 0.0], [0.0, 3.920715, 0.0], [0.0, 0.0, 19.479949]], "positions": [[0.0, 0.0, 10.496397], [1.677372, 1.960358, 8.983553], [0.0, 1.960358, 10.085304], [1.677372, 0.0, 12.479949], [1.677372, 0.0, 9.394645], [0.0, 1.960358, 7.0]]}}, "second": {"name": "PtSTe", "formula": "PtTeS", "structure_type": "octahedra, like CdI₂", "edges_against_the_facing_vacuum_eV": {"r2SCAN": {"valence": -4.989, "conduction": -3.911}, "HSE06": {"valence": -5.158, "conduction": -3.717}, "HSE06_with_spin_orbit_shift": {"valence": -4.976, "conduction": -3.746}}, "edges_in_this_cell's_zone": ["Γ", "K"], "gap_eV": 1.23, "least_direct_gap_eV": 1.786, "vacuum_rise_from_far_to_facing_side_eV": -1.621, "before_relaxing": {"symbols": ["S", "Pt", "Te"], "cell": [[3.4463, 0.0, 0.0], [-1.72315, 2.984583, 0.0], [0.0, 0.0, 17.243592]], "positions": [[-0.0, 1.989722, 7.0], [0.0, 0.0, 8.359818], [1.72315, 0.994861, 10.243592]]}, "relaxed": {"symbols": ["S", "Pt", "Te"], "cell": [[3.755893, 0.0, 0.0], [-1.877947, 3.252699, 0.0], [0.0, 0.0, 16.6527]], "positions": [[-0.0, 2.168466, 7.0], [-0.0, 0.0, 8.208981], [1.877947, 1.084233, 9.6527]]}}, "alignment": "type III by the free sheets, with the conduction edge of TiNBr 0.36 eV below the valence edge of PtSTe. The dipole would part those edges by 0.37 eV, but it includes electrons that cross between the sheets, which can't open a gap", "barriers_from_first_into_second_eV": {"electron": 0.86, "hole": -1.227}, "stack": {"principal_strains": [[0.0046, -0.0015], [0.0015, -0.0045]], "spacing_A": 3.665, "rigid_binding_meV_per_A2": 13.03, "rise_of_second_sheet_by_the_dipole_eV": -0.728, "before_relaxing": {"symbols": ["Ti", "Ti", "N", "Br", "N", "Br", "Ti", "Ti", "N", "Br", "N", "Br", "Ti", "Ti", "N", "Br", "N", "Br", "Ti", "Ti", "N", "Br", "N", "Br", "Ti", "Ti", "N", "Br", "N", "Br", "Ti", "Ti", "N", "Br", "N", "Br", "Ti", "Ti", "N", "Br", "N", "Br", "Ti", "Ti", "N", "Br", "N", "Br", "Ti", "Ti", "N", "Br", "N", "Br", "Ti", "Ti", "N", "Br", "N", "Br", "Ti", "Ti", "N", "Br", "N", "Br", "Ti", "Ti", "N", "Br", "N", "Br", "S", "Pt", "Te", "S", "Pt", "Te", "S", "Pt", "Te", "S", "Pt", "Te", "S", "Pt", "Te", "S", "Pt", "Te", "S", "Pt", "Te", "S", "Pt", "Te", "S", "Pt", "Te", "S", "Pt", "Te", "S", "Pt", "Te", "S", "Pt", "Te", "S", "Pt", "Te"], "cell": [[13.480661, 0.0, 0.0], [6.740331, 11.744972, 0.0], [0.0, 0.0, 25.597649]], "positions": [[16.850826, 7.829981, 10.496397], [15.165743, 5.872485, 8.983553], [3.370165, 5.872485, 10.085304], [15.165744, 7.829981, 12.479949], [15.165744, 7.829981, 9.394645], [3.370165, 5.872485, 7.0], [13.480661, 7.829981, 10.496397], [11.795578, 5.872485, 8.983553], [13.480661, 5.872485, 10.085304], [11.795578, 7.829981, 12.479949], [11.795578, 7.829981, 9.394645], [13.480661, 5.872485, 7.0], [13.480661, 3.914991, 10.496397], [11.795578, 1.957495, 8.983553], [13.480661, 1.957495, 10.085304], [11.795578, 3.914991, 12.479949], [11.795578, 3.914991, 9.394645], [13.480661, 1.957495, 7.0], [10.110496, 7.829981, 10.496397], [8.425413, 5.872485, 8.983553], [10.110496, 5.872485, 10.085304], [8.425413, 7.829981, 12.479949], [8.425413, 7.829981, 9.394645], [10.110496, 5.872485, 7.0], [10.110496, 3.914991, 10.496397], [8.425413, 1.957495, 8.983553], [10.110496, 1.957495, 10.085304], [8.425413, 3.914991, 12.479949], [8.425413, 3.914991, 9.394645], [10.110496, 1.957495, 7.0], [10.110495, 0.0, 10.496397], [15.165744, 9.787476, 8.983553], [16.850826, 9.787476, 10.085304], [8.425413, 0.0, 12.479949], [8.425413, 0.0, 9.394645], [16.850826, 9.787476, 7.0], [6.740331, 7.829981, 10.496397], [5.055248, 5.872485, 8.983553], [6.740331, 5.872485, 10.085304], [5.055248, 7.829981, 12.479949], [5.055248, 7.829981, 9.394645], [6.740331, 5.872485, 7.0], [6.74033, 3.914991, 10.496397], [5.055248, 1.957495, 8.983553], [6.74033, 1.957495, 10.085304], [5.055248, 3.914991, 12.479949], [5.055248, 3.914991, 9.394645], [6.74033, 1.957495, 7.0], [6.74033, 0.0, 10.496397], [11.795578, 9.787476, 8.983553], [13.480661, 9.787476, 10.085304], [5.055248, 0.0, 12.479949], [5.055248, 0.0, 9.394645], [13.480661, 9.787476, 7.0], [3.370165, 3.914991, 10.496397], [1.685083, 1.957495, 8.983553], [3.370165, 1.957495, 10.085304], [15.165743, 3.914991, 12.479949], [15.165743, 3.914991, 9.394645], [3.370165, 1.957495, 7.0], [3.370165, 0.0, 10.496397], [8.425413, 9.787476, 8.983553], [10.110496, 9.787476, 10.085304], [1.685083, 0.0, 12.479949], [1.685083, 0.0, 9.394645], [10.110496, 9.787476, 7.0], [0.0, 0.0, 10.496397], [18.535909, 9.787476, 8.983553], [6.740331, 9.787476, 10.085304], [11.795578, 0.0, 12.479949], [11.795578, 0.0, 9.394645], [6.740331, 9.787476, 7.0], [15.346122, 9.505747, 18.597649], [16.901583, 11.011512, 17.388668], [14.827635, 11.613819, 15.944949], [14.309148, 5.89191, 18.597649], [15.864609, 7.397675, 17.388668], [13.79066, 7.999982, 15.944949], [13.272174, 2.278072, 18.597649], [14.827635, 3.783837, 17.388668], [12.753686, 4.386144, 15.944949], [11.716713, 8.602288, 18.597649], [13.272174, 10.108053, 17.388668], [11.198226, 10.71036, 15.944949], [10.679739, 4.98845, 18.597649], [12.2352, 6.494216, 17.388668], [10.161252, 7.096522, 15.944949], [9.642765, 1.374613, 18.597649], [11.198226, 2.880378, 17.388668], [9.124278, 3.482685, 15.944949], [8.087304, 7.698828, 18.597649], [9.642765, 9.204594, 17.388668], [7.568817, 9.8069, 15.944949], [7.05033, 4.084991, 18.597649], [8.605791, 5.590756, 17.388668], [6.531843, 6.193063, 15.944949], [6.013356, 0.471153, 18.597649], [7.568817, 1.976919, 17.388668], [5.494869, 2.579225, 15.944949], [4.457896, 6.795369, 18.597649], [6.013357, 8.301134, 17.388668], [17.420069, 8.903441, 15.944949], [3.420922, 3.181531, 18.597649], [4.976383, 4.687297, 17.388668], [16.383095, 5.289604, 15.944949], [9.124278, 11.312666, 18.597649], [3.939409, 1.073459, 17.388668], [1.86546, 1.675766, 15.944949], [18.97553, 10.409206, 18.597649], [0.31, 0.17, 17.388668], [11.716712, 0.772307, 15.944949]]}, "relaxed": {"symbols": ["Ti", "Ti", "N", "Br", "N", "Br", "Ti", "Ti", "N", "Br", "N", "Br", "Ti", "Ti", "N", "Br", "N", "Br", "Ti", "Ti", "N", "Br", "N", "Br", "Ti", "Ti", "N", "Br", "N", "Br", "Ti", "Ti", "N", "Br", "N", "Br", "Ti", "Ti", "N", "Br", "N", "Br", "Ti", "Ti", "N", "Br", "N", "Br", "Ti", "Ti", "N", "Br", "N", "Br", "Ti", "Ti", "N", "Br", "N", "Br", "Ti", "Ti", "N", "Br", "N", "Br", "Ti", "Ti", "N", "Br", "N", "Br", "S", "Pt", "Te", "S", "Pt", "Te", "S", "Pt", "Te", "S", "Pt", "Te", "S", "Pt", "Te", "S", "Pt", "Te", "S", "Pt", "Te", "S", "Pt", "Te", "S", "Pt", "Te", "S", "Pt", "Te", "S", "Pt", "Te", "S", "Pt", "Te", "S", "Pt", "Te"], "cell": [[13.480661, 0.0, 0.0], [6.740331, 11.744972, 0.0], [0.0, 0.0, 25.805782]], "positions": [[16.850399, 7.830837, 10.484449], [15.165813, 5.872593, 8.980619], [3.369866, 5.872618, 10.078226], [15.172183, 7.828739, 12.479923], [15.165519, 7.83011, 9.396947], [3.370054, 5.872557, 7.000164], [13.480238, 7.830851, 10.485379], [11.795853, 5.8727, 8.980547], [13.480512, 5.872574, 10.078718], [11.797914, 7.831188, 12.482996], [11.795822, 7.830192, 9.397483], [13.480607, 5.872571, 7.00011], [13.481561, 3.914122, 10.484613], [11.796184, 1.956951, 8.97947], [13.480628, 1.956927, 10.078104], [11.787067, 3.910328, 12.475106], [11.795885, 3.915027, 9.395848], [13.480731, 1.957469, 7.000303], [10.109864, 7.830455, 10.485432], [8.425106, 5.872895, 8.980263], [10.110599, 5.872751, 10.078724], [8.424343, 7.830603, 12.482368], [8.426034, 7.830195, 9.397246], [10.11049, 5.87256, 7.0002], [10.111402, 3.914297, 10.481427], [8.425095, 1.957332, 8.979172], [10.110452, 1.95731, 10.076588], [8.417095, 3.918911, 12.470097], [8.424502, 3.91497, 9.394801], [10.110505, 1.957656, 7.000016], [10.109962, -0.000118, 10.478514], [15.165647, 9.787726, 8.979445], [16.850813, 9.787322, 10.07659], [8.431869, 0.001489, 12.464125], [8.424947, -5.2e-05, 9.393187], [16.850819, 9.787375, 7.000045], [6.739573, 7.830365, 10.484995], [5.055105, 5.872776, 8.980368], [6.740261, 5.87282, 10.077395], [5.059021, 7.828289, 12.479528], [5.055777, 7.830166, 9.396752], [6.740265, 5.872547, 7.0], [6.741221, 3.914841, 10.482143], [5.054886, 1.957448, 8.979768], [6.740121, 1.95729, 10.07748], [5.051846, 3.921377, 12.478173], [5.053749, 3.914872, 9.396291], [6.740159, 1.957419, 7.000204], [6.739907, 0.000445, 10.481382], [11.795424, 9.787983, 8.980021], [13.480616, 9.787849, 10.078215], [5.059594, 0.006746, 12.476282], [5.054433, -8.3e-05, 9.395647], [13.480531, 9.787555, 7.000297], [3.371096, 3.914625, 10.485018], [1.68514, 1.957072, 8.980079], [3.369965, 1.957437, 10.077466], [15.161372, 3.913102, 12.483042], [15.165032, 3.914959, 9.397325], [3.370056, 1.957614, 7.000173], [3.369562, -6.1e-05, 10.483502], [8.425269, 9.787855, 8.980035], [10.11069, 9.787653, 10.078043], [1.686089, -0.002334, 12.48056], [1.685899, 1.4e-05, 9.396417], [10.110475, 9.787372, 7.000229], [-0.00064, -0.00055, 10.483445], [18.536362, 9.787595, 8.97951], [6.740598, 9.787681, 10.077408], [11.79632, -0.008245, 12.469121], [11.79736, 8.4e-05, 9.394207], [6.74041, 9.787578, 7.00026], [15.349067, 9.500673, 18.803708], [16.903071, 11.010158, 17.597049], [14.821085, 11.617099, 16.155172], [14.313603, 5.888604, 18.803878], [15.865271, 7.396604, 17.590883], [13.784557, 8.004249, 16.142108], [13.280302, 2.274169, 18.803057], [14.83066, 3.783944, 17.593037], [12.75502, 4.393014, 16.145726], [11.716449, 8.597969, 18.803434], [13.271022, 10.105542, 17.59781], [11.191449, 10.708917, 16.143279], [10.681556, 4.987698, 18.805174], [12.234556, 6.495205, 17.595028], [10.156998, 7.097653, 16.138845], [9.646392, 1.370494, 18.805782], [11.200483, 2.881538, 17.599973], [9.126099, 3.4837, 16.149823], [8.087334, 7.695178, 18.801244], [9.640978, 9.203074, 17.592567], [7.562573, 9.810317, 16.134743], [7.051984, 4.082679, 18.80393], [8.605035, 5.591373, 17.592812], [6.528679, 6.1949, 16.132769], [6.013077, 0.466544, 18.803848], [7.568901, 1.976857, 17.599071], [5.494207, 2.579642, 16.140551], [4.45928, 6.790779, 18.801293], [6.013414, 8.300318, 17.589111], [17.413446, 8.91101, 16.137181], [3.426983, 3.177929, 18.802195], [4.976809, 4.686744, 17.589876], [16.381423, 5.295532, 16.134081], [9.129539, 11.309164, 18.802529], [3.939785, 1.072504, 17.591836], [1.862579, 1.683182, 16.137459], [18.981351, 10.404931, 18.803138], [0.313554, 0.16911, 17.592022], [11.713045, 0.782424, 16.149774]]}}, "notes_on_the_results": {"warnings": ["Whatever its alignment is said to be, the junction has next to no gap, by HSE06's or r²SCAN's edges or at the k-points of the strained stack. Electrons can then cross between the sheets, which the stack's coarse k-mesh counts badly, so the dipole, the barriers and the type of alignment are unreliable."]}, "run_times": ["r²SCAN+rVV10 relaxation of a free sheet in VASP, on 10×8 k-points (6 atoms): 735 s on 16 vCPUs (AMD EPYC).", "r²SCAN and HSE06 bands of a free sheet in VASP, on 14×12 k-points (6 atoms): 1,091 s on 16 vCPUs (Intel Xeon).", "r²SCAN bands of a free sheet with spin–orbit coupling in VASP, on 28×24 k-points (6 atoms): 1,035 s on 16 vCPUs (AMD EPYC).", "r²SCAN+rVV10 relaxation of a free sheet in VASP, on 8×8 k-points (3 atoms): 341 s on 16 vCPUs (Intel Xeon).", "r²SCAN and HSE06 bands of a free sheet in VASP, on 12×12 k-points (3 atoms): 122 s on 16 vCPUs (AMD EPYC).", "r²SCAN bands of a free sheet with spin–orbit coupling in VASP, on 24×24 k-points (3 atoms): 206 s on 16 vCPUs (Intel Xeon).", "r²SCAN+rVV10 search for the stack's spacing in VASP, on 2×2 k-points (111 atoms): 2,021 s on 60 vCPUs (AMD EPYC).", "r²SCAN+rVV10 relaxation of the stack in VASP, on 2×2 k-points (111 atoms): 2,335 s on 60 vCPUs (AMD EPYC).", "r²SCAN+rVV10 energy and dipole of the stack in VASP, on 2×2 k-points (111 atoms): 2,333 s on 60 vCPUs (Intel Xeon).", "r²SCAN+rVV10 energy and dipole of the stack's lower sheet in VASP, on 2×2 k-points (72 atoms): 3,717 s on 60 vCPUs (AMD EPYC).", "r²SCAN+rVV10 energy and dipole of the stack's upper sheet in VASP, on 2×2 k-points (39 atoms): 450 s on 60 vCPUs (AMD EPYC)."]}